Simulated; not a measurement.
{"formula": "Hg2ZnTe3", "space_group": "Cc", "property": "point defect", "of": {"defect": "interstitial Hg"}, "method": {"name": "r²SCAN+rVV10 supercell at one k-point, searched from several starting structures in PBEsol, corrected for its size, and set against HSE06's band edges", "program": "VASP 6.6.1, with our DFT code for the band edges and the permittivity, and pydefect 0.10.1 for the correction", "known_error": "This sort of defect wasn't checked systematically, but donors' levels deeper than 0.1 eV were 0.4 eV from measured ones on average, and anion vacancies' 0.6 eV; formation energies were 0.5 eV off for Schottky and Frenkel pairs, nearly all in halides, and a like calculation of neutral oxygen vacancies was 0.8 eV off."}, "notes": ["Charges from +2 to 0 were calculated, in a supercell of 48 atoms whose images lie 11.9 Å apart. There, at one mean-value k-point, away from Γ, VASP relaxed seven defect structures with PBEsol, and then, with r²SCAN+rVV10, the best at each charge that the defect held. A relaxation stops, often at its first step in the second functional, once it is predicted to gain under 4 meV more in the first or 8 meV in the second, and that gain is counted. One that runs out of steps may have up to 50 meV left. The size correction (after Kumagai and Oba) uses a static permittivity of 16.3 to 16.6 by axis, from our DFT code's perturbation theory with r²SCAN. That functional gives this crystal a direct gap of only 0.23 eV, so the permittivity is a rough one, from a coarse k-mesh that avoids the points of high symmetry.", "The remaining notes are on the crystal's structure and ground state.", "With spin–orbit coupling a gap in r²SCAN+rVV10 is usually too narrow, so it needn't be nearer the real one than the gap without."], "caution": "Some of these results are doubtful; see the notes after them.", "values": {"host_band_gap_eV": 0.66, "stable_charges": [2, 1, 0], "further_charges_may_be_stable": true, "transition_levels": [{"charges": "+2/+1", "above_valence_band_eV": 0.65, "below_conduction_band_eV": 0.01, "kind": "shallow donor"}, {"charges": "+1/0", "above_valence_band_eV": 0.66, "below_conduction_band_eV": 0.0, "kind": "shallow donor"}], "formation_energy_with_fermi_level_at_valence_band_top_eV": {"+2": 0.59, "+1": 1.24, "0": 1.89}, "formation_energy_with_fermi_level_in_mid_gap_eV": 1.25, "growth_for_these_energies": {"favours_the_defect": "most", "chemical_potentials_from_elements_at_0_K_eV": {"Hg": 0.0}, "in_equilibrium_with": ["elemental Hg"]}, "opposite_growth": {"chemical_potentials_from_elements_at_0_K_eV": {"Hg": -0.32}, "in_equilibrium_with": ["elemental Te", "solid HgTe from the Materials Project"], "adds_to_formation_energy_eV": 0.32}}, "structure": {"cell": {"a": 7.79, "b": 13.539, "c": 7.785, "beta": 109.25}, "sites": [["Hg", "4a", 0, 0.0847, 0], ["Hg", "4a", 0.0037, 0.2551, 0.4996], ["Zn", "4a", 0.0009, 0.42, 0.9984], ["Te", "4a", 0.1163, 0.4261, 0.3588], ["Te", "4a", 0.1212, 0.2603, 0.8824], ["Te", "4a", 0.1428, 0.0846, 0.3833]], "relaxed_in": "r²SCAN+rVV10", "starting_structure": "a calculated one from the Alexandria database"}, "ground_state": {"method": "r²SCAN+rVV10", "program": "our DFT code", "energy_above_hull_meV_per_atom": 5, "magnetic_order": "none"}, "notes_on_the_results": {"notes": ["Aligned by the mean electrostatic potential, HSE06's valence-band top lies 0.21 eV below r²SCAN+rVV10's, and its conduction-band bottom 0.24 eV above r²SCAN+rVV10's, whose gap is 0.20 eV with the supercell's settings. Spin–orbit coupling is left out, and may narrow that gap by up to a few tenths of an eV. Unless it is said below, a deep level stays put while those edges move, so its depth changes by that edge's shift.", "The level (+2/+1) is shallow: no deeper state of its electron was found by a search that began in PBEsol, and a hydrogen-like model with a calculated band mass of 0.057 free-electron masses binds it by roughly 0.011 eV. The level (+1/0) is shallow: no deeper state of its electron was found by a search that began in PBEsol, and a hydrogen-like model with a calculated band mass of 0.057 free-electron masses binds it by under 0.01 eV.", "At a charge of +2, it has 4 Te at 2.87 to 2.93 Å, 4 Hg at 3.19 to 3.37 Å and 2 Zn at 3.29 Å.", "At a charge of 0 it or the atoms near it can rearrange, but the best such structure that was found misses being stable by 0.18 eV where it comes nearest: it has 4 Hg at 2.91 to 3.19 Å, 4 Te at 3.06 to 3.10 Å and 2 Zn at 3.16 to 3.43 Å.", "These energies put the crystal 5 meV per atom above its competing phases of other formulas, which is within the functional's error, so it is taken as level with them, which narrows the chemical potentials' range or fixes them.", "No run was made at a negative charge, since the search stops where PBEsol shows no level of the defect's own for more electrons, so such a state isn't ruled out.", "Only its likeliest places were calculated, so a lower one may have been missed. With so narrow a gap in r²SCAN the bands are far from parabolic, so the band mass is rough, and so is a shallow level's depth. Only the nearest neighbours are listed, so longer bonds may be left out.", "The remaining notes are on the crystal's structure and ground state.", "In r²SCAN+rVV10, a gap as narrow as this crystal's is often half the real one, or less."]}, "run_times": {"this_property": ["Our DFT code, r²SCAN single point, 2 runs (12 atoms): 32 s (3×3×3 k-mesh) and 72 s (108 k-points) on 4 vCPUs (Intel Xeon).", "Our DFT code, r²SCAN single point with band energies, 4 runs (12 atoms): from 21 s (60 k-points, bands at 4 k-points) to 75 s (4×4×4 k-mesh, bands at 94 k-points) on 4 vCPUs, summing to 2.6 min.", "Our DFT code, HSE06 single point (12 atoms, 36 k-points): 1.7 min on 16 vCPUs (AMD EPYC).", "Our DFT code, HSE06 single point with band energies (12 atoms, 36 k-points, bands at 5 k-points): 4.6 min on 16 vCPUs (Intel Xeon).", "Our DFT code, r²SCAN DFPT permittivity and Born charges with their ground state (12 atoms, 3×3×3 k-mesh): 14 min on 4 vCPUs (AMD EPYC 9R45).", "Our DFT code, r²SCAN DFPT Γ-point phonons with their ground state (12 atoms, 3×3×3 k-mesh): 3.7 min on one H100 GPU.", "pydefect, finite-size charge corrections, 7 runs: 2 to 3 s each on 4 vCPUs (AMD EPYC), summing to 16 s.", "Its runs, timed or not, include those on the perfect crystal, and any on an element, but not those behind its hull of competing phases."]}}